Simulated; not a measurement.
{"title": "SiH₄(g) → SiH₃* + H*, at the two atoms of one dimer (bare Si and bare Si) on Si₀.₅Ge₀.₅(001)-2×1", "sort": "dissociative adsorption", "process": "epitaxy on Si₀.₅Ge₀.₅ from the vapour, or its doping, pretreatment or contamination", "equation": "SiH₄(g) → SiH₃* + H*", "surface": "Si₀.₅Ge₀.₅(001)-2×1: rows of dimers, eight to a cell. It is clean. The site is the two atoms of one dimer (Si and Si), which are bare. In the equation, * marks a group on the surface.", "molecules": ["silane"], "series": [{"series": "dissociative adsorption, as the crystal changes (reaction: SiH₄(g) → SiH₃* + H*; face: (001)-2×1; cover of the other sites: none; site: the two atoms of one dimer)", "what_changes": "the crystal", "here": "Si₀.₅Ge₀.₅, at the two atoms of one dimer (bare Si and bare Si)"}, {"series": "dissociative adsorption, as the strain changes (reaction: SiH₄(g) → SiH₃* + H*; crystal: Si₀.₅Ge₀.₅; face: (001)-2×1; cover of the other sites: none; at the two atoms of one dimer (bare Si and bare Si))", "what_changes": "the strain", "here": "none"}, {"series": "dissociative adsorption, as the reaction changes (crystal: Si₀.₅Ge₀.₅; face: (001)-2×1; cover of the other sites: none; at the two atoms of one dimer (bare Si and bare Si))", "what_changes": "the reaction", "here": "SiH₄(g) → SiH₃* + H*"}], "method": {"slab": "The slab has 7 atomic layers, and was built at the weighted mean of the r²SCAN+rVV10 lattice constants of Si and Ge. Its atoms are in one fixed random arrangement, apart from the site's, and other arrangements would give other values. Its lowest two layers are held, as is the underside's ending of H. The top's reconstruction and cover were chosen, and weren't tested against others. For this record DFT relaxed all but the 64 held atoms of the slab's 144 (Ge₅₅Si₅₇H₃₂), in a periodic cell of 15.69 by 15.69 Å at 90° (2.46 nm²) that is 25 Å high.", "dft": "Plane-wave PAW DFT in our DFT code, with a cutoff of 510 eV (around which the plane waves fade out), the single k-point (0.25, 0.25), Gaussian smearing of 0.02 eV and a dipole correction. Each gas is one molecule in a box, at the same cutoff. Structures were converged on r²SCAN+rVV10's own forces, to 0.03 eV/Å unless a doubt says otherwise, by our optimiser, in which a learned potential only chooses the next point. Each energy is then a single point with a search for lower electronic states, magnetic ones included. The values in HSE06-D3(BJ), rev-vdW-DF2 and RPBE are such single points on r²SCAN+rVV10's structures, and not those methods' own minima or saddles. RPBE has no dispersion term, so can put a state that dispersion binds, as it does a large adsorbed molecule, far too high.", "search": "Paths were searched with the potential PET-MAD (PET-MAD-S 1.6, learned from r²SCAN without spin), with D3(BJ) added. From 2 choices of reacting atoms it relaxed 195 poses with the bonds half made, tried to climb from 10 of them to saddles, and drove the bonds from 20 other starts, and found 15 paths, repeats included. Some of those tries were on this slab with its other bare atoms of group IV capped by H, since the potential can let them catch the fragments. A saddle from there was only a first guess on the bare slab. 3 of the lowest paths were then tried in DFT. The record gives one that runs downhill from the gas if there is one, and otherwise the lowest, preferring those without side reactions. Each saddle has a negative curvature in DFT, and was followed down on both sides. A lower path, or another reaction altogether, may exist. Any barrier between the gas and the path's start wasn't searched for in DFT.", "zero_point_terms": "They are harmonic, from the vibrations of 11 atoms at and around the reacting bonds, with all the others held. Each is for r²SCAN+rVV10's own states, and needn't suit a method whose value is between others.", "warnings": "The optimiser's points go through the program's interface for dynamics, which can warn of a trajectory's energy whenever the search jumps to an unrelated structure. A real change of electronic state at a given structure shows against its single point, and is then listed as a doubt."}, "known_errors": ["This sort of step missed our check against measurements. Against 3 measured activation energies of hydrides' and HCl's sticking on Si(001) and Ge(001), with zero-point terms added and the lowest of our mechanisms for each, r²SCAN+rVV10 was off by 0.33 eV on average (98% of their mean size), and too low in each. On the same structures the error was 0.26 eV (77%) in HSE06-D3(BJ), 0.21 eV (62%) in rev-vdW-DF2, 0.19 eV (57%) in RPBE. An apparent activation energy of sticking is only a rough measure of the saddle's energy from the gas.", "In 94 random steps of this kind, a second search with two to four times the tries found a path more than 0.1 eV lower, or one with no barrier, in 6, where barriers averaged 1.0 eV. Six slower ones hadn't ended, and neither search can find a mechanism that wasn't among its routes.", "On our structures, mostly of non-metals, VASP's single points repeated 133 of r²SCAN+rVV10's barriers to 0.008 eV on average (1% of their mean size), and 159 reaction energies to 0.012 eV (1%). A finer k-mesh moved such values by under 0.01 eV on average (under 1%), and by 0.17 eV at most.", "Energies are electronic ones, extrapolated to no smearing, with no zero-point, thermal or entropy terms and no spin–orbit coupling. They hold for this slab and coverage, and the slab's size wasn't varied for this case."], "reacting_bonds": {"site_and_mechanism": "SiH₃ goes to a surface Si atom and H to the other", "bonds_to_form": ["Si145–Si11", "H146–Si12"], "bonds_to_break": ["Si145–H146"]}, "outcome": "One saddle was found on the path.", "values": [{"quantity": "barrier", "definition": "The energy of the saddle less that of the adsorbed complex. The path itself starts 0.17 eV above the latter, and no barrier between those two was calculated.", "eV": {"r²SCAN+rVV10": 0.4, "HSE06-D3(BJ)": 0.46, "rev-vdW-DF2": 0.48, "RPBE": 0.27}, "agreement": "The slab's 3 methods with dispersion span 0.08 eV, or 20% of r²SCAN+rVV10's value.", "zero_point_term_to_add_eV": {"r²SCAN+rVV10": -0.02}}, {"quantity": "saddle's energy from the gas", "definition": "The energy of the saddle less that of the reactants apart. It's negative where the saddle lies below the gas's level.", "eV": {"r²SCAN+rVV10": -0.12, "HSE06-D3(BJ)": -0.17, "rev-vdW-DF2": 0.04, "RPBE": 0.38}, "agreement": "The slab's 3 methods with dispersion disagree on the sign, and span 0.21 eV, or 175% of r²SCAN+rVV10's value. RPBE, without dispersion, has the opposite sign to r²SCAN+rVV10.", "zero_point_term_to_add_eV": {"r²SCAN+rVV10": 0.02}}, {"quantity": "reverse barrier", "definition": "The energy of the saddle less that of the path's end.", "eV": {"r²SCAN+rVV10": 2.09, "HSE06-D3(BJ)": 2.08, "rev-vdW-DF2": 1.96, "RPBE": 1.98}, "agreement": "The slab's 3 methods with dispersion span 0.13 eV, or 6% of r²SCAN+rVV10's value.", "zero_point_term_to_add_eV": {"r²SCAN+rVV10": -0.04}}, {"quantity": "largest rise", "definition": "Each method's own largest rise from one state to a later one, between the reactants and the products, among the states that it calculated. In r²SCAN+rVV10 it's from the adsorbed complex to the saddle.", "eV": {"r²SCAN+rVV10": 0.4, "HSE06-D3(BJ)": 0.46, "rev-vdW-DF2": 0.48, "RPBE": 0.38}, "agreement": "The slab's 3 methods with dispersion span 0.08 eV, or 20% of r²SCAN+rVV10's value.", "zero_point_term_to_add_eV": {"r²SCAN+rVV10": -0.02}}, {"quantity": "adsorption energy", "definition": "The energy of the adsorbed complex less that of the reactants apart. It's negative where the gas binds, before it reacts. Only places near the reacting sites were searched.", "eV": {"r²SCAN+rVV10": -0.52, "HSE06-D3(BJ)": -0.63, "rev-vdW-DF2": -0.45, "RPBE": 0.11}, "agreement": "The slab's 3 methods with dispersion agree on the sign, and span 0.18 eV, or 35% of r²SCAN+rVV10's value. RPBE, without dispersion, has the opposite sign to r²SCAN+rVV10.", "zero_point_term_to_add_eV": {"r²SCAN+rVV10": 0.04}}, {"quantity": "reaction energy", "definition": "The energy of the path's end less that of the reactants apart. It's negative where the step releases energy. The product is the minimum in which this path ends, and may not be the lowest.", "eV": {"r²SCAN+rVV10": -2.21, "HSE06-D3(BJ)": -2.25, "rev-vdW-DF2": -1.92, "RPBE": -1.59}, "agreement": "The slab's 3 methods with dispersion agree on the sign, and span 0.33 eV, or 15% of r²SCAN+rVV10's value. RPBE, without dispersion, has the same sign as r²SCAN+rVV10.", "zero_point_term_to_add_eV": {"r²SCAN+rVV10": 0.06}}], "rate_constants": {"about": "log₁₀ of rates in s⁻¹ over one saddle at one site, by harmonic transition-state theory. Each takes its method's energies, and r²SCAN+rVV10's quantum vibrations of the atoms that the zero-point terms cover, with those under 50 cm⁻¹ raised to that. The spread is that of the methods with dispersion. It isn't the whole error, since tunnelling, other paths, anharmonic motion and the other atoms' entropy are left out. None is given where a barrier is too low for the theory, or from a molecule that the method binds by under 3kT. They haven't been checked against measurements, and aren't rates of growth or etching.", "tables": [{"of": "From the gas over the saddle. It's for a free site and an ideal gas at 1 Torr, and holds while adsorbed molecules mostly desorb again. None is given where they would mostly fill the site.", "rates": [{"celsius": 400, "log10_per_second": {"r²SCAN+rVV10": 3.3, "HSE06-D3(BJ)": 3.6, "rev-vdW-DF2": 2.1, "RPBE": -0.5}, "spread_in_decades": 1.5}, {"celsius": 600, "log10_per_second": {"r²SCAN+rVV10": 3.2, "HSE06-D3(BJ)": 3.5, "rev-vdW-DF2": 2.3, "RPBE": 0.3}, "spread_in_decades": 1.2}, {"celsius": 800, "log10_per_second": {"r²SCAN+rVV10": 3.2, "HSE06-D3(BJ)": 3.5, "rev-vdW-DF2": 2.5, "RPBE": 0.9}, "spread_in_decades": 1.0}, {"celsius": 1000, "log10_per_second": {"r²SCAN+rVV10": 3.3, "HSE06-D3(BJ)": 3.5, "rev-vdW-DF2": 2.6, "RPBE": 1.3}, "spread_in_decades": 0.9}]}, {"of": "From the adsorbed complex over the saddle. The molecule can desorb instead, so this doesn't rank gases by how readily they react.", "rates": [{"celsius": 400, "log10_per_second": {"r²SCAN+rVV10": 9.4, "HSE06-D3(BJ)": 8.9, "rev-vdW-DF2": 8.8, "RPBE": null}, "spread_in_decades": 0.6}, {"celsius": 600, "log10_per_second": {"r²SCAN+rVV10": 10.0, "HSE06-D3(BJ)": 9.7, "rev-vdW-DF2": 9.6, "RPBE": null}, "spread_in_decades": 0.4}, {"celsius": 800, "log10_per_second": {"r²SCAN+rVV10": 10.4, "HSE06-D3(BJ)": 10.2, "rev-vdW-DF2": 10.1, "RPBE": null}, "spread_in_decades": 0.3}, {"celsius": 1000, "log10_per_second": {"r²SCAN+rVV10": 10.7, "HSE06-D3(BJ)": 10.5, "rev-vdW-DF2": 10.4, "RPBE": null}, "spread_in_decades": 0.3}]}, {"of": "Backwards from the path's end over the saddle.", "rates": [{"celsius": 400, "log10_per_second": {"r²SCAN+rVV10": -2.8, "HSE06-D3(BJ)": -2.7, "rev-vdW-DF2": -1.9, "RPBE": -2.0}, "spread_in_decades": 0.9}, {"celsius": 600, "log10_per_second": {"r²SCAN+rVV10": 0.8, "HSE06-D3(BJ)": 0.8, "rev-vdW-DF2": 1.5, "RPBE": 1.4}, "spread_in_decades": 0.7}, {"celsius": 800, "log10_per_second": {"r²SCAN+rVV10": 3.0, "HSE06-D3(BJ)": 3.0, "rev-vdW-DF2": 3.6, "RPBE": 3.5}, "spread_in_decades": 0.6}, {"celsius": 1000, "log10_per_second": {"r²SCAN+rVV10": 4.5, "HSE06-D3(BJ)": 4.5, "rev-vdW-DF2": 5.0, "RPBE": 4.9}, "spread_in_decades": 0.5}]}]}, "notes": ["Some of this surface's bare mixed dimers have Si up, as a row's tilts were started alternating. ", "HSE06-D3(BJ)'s values are less sure, since the program warned of the surface before the step, the saddle and the path's end (dispersion reference change)."], "states": {"about": "All of these are r²SCAN+rVV10's, unless a key names another method. An atom's number is its place in the cell, and a bonded neighbour is any atom within about 1.3 times the sum of the covalent radii, which at a saddle can be a mere contact. Energies count from the surface before the step, with any arriving gas far away. An imaginary wavenumber is from DFT's curvature along a direction that the optimiser's model gave, so its size is a lower limit. Stiff vibrations are the harmonic ones above 1300 cm⁻¹, of the atoms around the reacting bonds alone. Bader's charges are left out where their basins were doubtful, and on a slab with covalent bonds between like atoms, where their signs can mislead. Löwdin's are on another scale, and are too positive by the electrons that their orbitals miss, as their mean shows. A slab's gap and edges are those of the whole thin slab at its k-points, surface states and underside included, so they aren't the material's own. Those points omit Γ, so they can overstate even the slab's gap, and serve only to compare states. Where a molecule has no bound empty level, its LUMO is a state of its box. The dipole is the whole cell's, and is positive where its positive end is on top.", "in_order": [{"state": "the surface before the step", "is": "a minimum", "bonded_neighbours_Å": {"Si11": "Si12 2.33, Si27 2.39, Ge23 2.43", "Si12": "Si11 2.33, Ge24 2.37, Ge28 2.38"}, "loewdin_charges_e": {"Si11": -0.11, "Si12": 0.26, "mean of all atoms": 0.03}, "gap_eV": {"r²SCAN+rVV10": 0.61, "HSE06-D3(BJ)": 0.98}, "band_edges_from_the_vacuum_eV": {"r²SCAN+rVV10": {"highest_filled": -5.25, "lowest_empty": -4.64}, "HSE06-D3(BJ)": {"highest_filled": -5.38, "lowest_empty": -4.4}}, "dipole_e_Å": -0.26}, {"state": "the arriving gas", "is": "a molecule of SiH₄", "lengths_Å": {"Si145–H146": 1.48}, "stiff_vibrations_per_cm": [2237, 2242, 2243, 2244], "bonded_neighbours_Å": {"Si145": "H148 1.48, H147 1.48, H146 1.48, H149 1.48", "H146": "Si145 1.48"}, "loewdin_charges_e": {"Si145": 0.56, "H146": -0.08, "mean of all atoms": 0.05}, "homo_lumo_gap_eV": {"r²SCAN+rVV10": 8.81, "HSE06-D3(BJ)": 9.0}}, {"state": "the adsorbed complex", "is": "a minimum off the path, the lowest that was found with the gas whole, which may lie at another site", "energy_eV": -0.52, "lengths_Å": {"Si145–H146": 1.47, "H149–Si15": 1.78, "Si145–Si15": 2.96}, "stiff_vibrations_per_cm": [1730, 2241, 2272, 2290], "bonded_neighbours_Å": {"Si15": "H149 1.78, Si31 2.35, Si27 2.36, Ge16 2.51", "Si145": "H146 1.47, H147 1.47, H148 1.48, H149 1.57", "H146": "Si145 1.47", "H149": "Si145 1.57, Si15 1.78"}, "loewdin_charges_e": {"Si15": 0.22, "Si145": 0.66, "H146": -0.06, "H149": -0.07, "mean of all atoms": 0.03}, "gap_eV": {"r²SCAN+rVV10": 0.62, "HSE06-D3(BJ)": 0.98}, "dipole_e_Å": 0.0, "other_bonds_since_the_reactants": "Si15–H149 formed"}, {"state": "the path's start", "is": "a minimum", "energy_eV": -0.35, "lengths_Å": {"Si145–Si11": 3.65, "H146–Si12": 1.83, "Si145–H146": 1.55}}, {"state": "the saddle", "is": "a saddle", "energy_eV": -0.12, "lengths_Å": {"Si145–Si11": 2.79, "H146–Si12": 1.61, "Si145–H146": 1.71}, "angles_deg": {"H146–Si145–Si11": 81, "Si145–H146–Si12": 117}, "imaginary_wavenumber_per_cm": 177, "stiff_vibrations_per_cm": [1699, 2128, 2203, 2246], "bonded_neighbours_Å": {"Si11": "Si27 2.38, Si12 2.39, Si145 2.79, Ge23 2.42", "Si12": "H146 1.61, Si11 2.39, Si145 2.82, Ge28 2.40, Ge24 2.40", "Si145": "H147 1.48, H149 1.48, H148 1.50, H146 1.71, Si11 2.79, Si12 2.82", "H146": "Si12 1.61, Si145 1.71"}, "loewdin_charges_e": {"Si11": -0.15, "Si12": 0.25, "Si145": 0.63, "H146": -0.05, "mean of all atoms": 0.04}, "gap_eV": {"r²SCAN+rVV10": 0.63, "HSE06-D3(BJ)": 0.99}, "dipole_e_Å": -0.08}, {"state": "the path's end", "is": "a minimum", "energy_eV": -2.21, "lengths_Å": {"Si145–Si11": 2.33, "H146–Si12": 1.49, "Si145–H146": 3.94}, "stiff_vibrations_per_cm": [2155, 2192, 2206, 2214], "bonded_neighbours_Å": {"Si11": "Si145 2.33, Si27 2.37, Si12 2.40, Ge23 2.41", "Si12": "H146 1.49, Si11 2.40, Ge28 2.40, Ge24 2.40", "Si145": "H147 1.49, H148 1.49, H149 1.49, Si11 2.33", "H146": "Si12 1.49"}, "loewdin_charges_e": {"Si11": 0.04, "Si12": 0.2, "Si145": 0.42, "H146": -0.04, "mean of all atoms": 0.03}, "gap_eV": {"r²SCAN+rVV10": 0.64, "HSE06-D3(BJ)": 1.01}, "dipole_e_Å": -0.18}]}, "structures": {"about": "Positions in Å of the reacting groups and the atoms that hold them, with the vacuum along +z. The slab is periodic in its plane, so two bonded atoms may be printed a cell apart. The minima and saddles are r²SCAN+rVV10's.", "the path's start": "Si11 8.54 7.96 15.48; Si12 10.84 7.88 14.83; Ge23 7.97 6.06 14.06; Ge24 11.68 5.79 14.03; Si27 8.02 9.73 13.95; Ge28 11.68 9.91 13.89; Si145 11.28 7.91 17.88; H146 11.75 8.05 16.41; H147 10.56 6.63 17.99; H148 12.56 7.89 18.63; H149 10.46 9.09 18.19", "the saddle": "Si11 8.58 7.95 15.35; Si12 10.92 7.88 14.89; Ge23 7.97 6.01 14.03; Ge24 11.68 5.78 14.01; Si27 8.01 9.77 13.94; Ge28 11.68 9.93 13.89; Si145 10.21 8.10 17.61; H146 11.42 7.97 16.42; H147 9.58 6.83 18.02; H148 11.45 8.22 18.45; H149 9.50 9.38 17.84", "the path's end": "Si11 8.69 7.95 15.18; Si12 11.09 7.89 15.15; Ge23 7.97 5.97 14.00; Ge24 11.67 5.84 14.04; Si27 8.01 9.81 13.89; Ge28 11.67 9.87 13.91; Si145 7.71 8.06 17.29; H146 11.58 7.96 16.56; H147 8.06 6.86 18.10; H148 8.17 9.28 18.01; H149 6.23 8.12 17.14"}, "run_times": ["relaxations with the learned potential PET-MAD and D3(BJ) (144 atoms): 49 s on 8 vCPUs (AMD EPYC).", "r²SCAN+rVV10 relaxation in our DFT code, with the learned potential PET-MAD choosing the steps, 6 runs (144 to 149 atoms): 112 to 425 s each on 16 vCPUs (AMD EPYC, Intel Xeon).", "r²SCAN+rVV10 single point in our DFT code, with a search for lower electronic states, 9 runs (144 to 149 atoms): 269 to 638 s each on 16 vCPUs (AMD EPYC, Intel Xeon).", "search for the step's paths with the learned potential PET-MAD and D3(BJ), 2 runs (149 to 163 atoms): 1,971 to 2,321 s each on 16 vCPUs (AMD EPYC, Intel Xeon).", "r²SCAN+rVV10 relaxation of a molecule in our DFT code, with the learned potential PET-MAD choosing the steps (5 atoms): 19 s on 8 vCPUs (AMD EPYC).", "r²SCAN+rVV10 single point of a molecule in our DFT code, with a search for lower electronic states (5 atoms): 20 s on 8 vCPUs (AMD EPYC).", "r²SCAN+rVV10 search for saddles and their ends in our DFT code, with the learned potential PET-MAD choosing the steps (149 atoms): 1,588 s on 16 vCPUs (AMD EPYC).", "rev-vdW-DF2 single point of a molecule in our DFT code, with a search for lower electronic states (5 atoms): 10 s on 8 vCPUs (AMD EPYC).", "RPBE single point of a molecule in our DFT code, with a search for lower electronic states (5 atoms): 6 s on 8 vCPUs (AMD EPYC).", "HSE06-D3(BJ) single point of a molecule in our DFT code, with a search for lower electronic states (5 atoms): 15 s on 8 vCPUs (AMD EPYC).", "rev-vdW-DF2 single point in our DFT code, with a search for lower electronic states (144 atoms): 147 s on 16 vCPUs (AMD EPYC).", "RPBE single point in our DFT code, with a search for lower electronic states (144 atoms): 128 s on 16 vCPUs (AMD EPYC).", "HSE06-D3(BJ) single point in our DFT code, with a search for lower electronic states (144 atoms): 27 s on one H200.", "rev-vdW-DF2 single points on 3 structures in our DFT code, with a search for lower electronic states (149 atoms): 423 s on 16 vCPUs (AMD EPYC).", "RPBE single points on 3 structures in our DFT code, with a search for lower electronic states (149 atoms): 434 s on 16 vCPUs (Intel Xeon).", "HSE06-D3(BJ) single points on 3 structures in our DFT code, with a search for lower electronic states (149 atoms): 84 s on one H200.", "r²SCAN+rVV10 force constants by finite differences in our DFT code, 4 runs (144 to 149 atoms): 920 to 1,719 s each on 16 vCPUs (AMD EPYC).", "r²SCAN+rVV10 force constants by finite differences in our DFT code (5 atoms): 48 s on 8 vCPUs (AMD EPYC)."]}